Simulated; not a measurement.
{"formula": "K3ReO4", "space_group": "I-42m", "property": "electric field gradients and quadrupole couplings", "method": {"name": "r²SCAN", "program": "dft", "known_error": "In our tests on 74 crystals, 83 quadrupole couplings of various elements lay typically 10% from the measured ones, and within 25% four times in five, though small ones can be far off."}, "notes": ["The gradients are for atoms at rest. Vzz is the tensor's principal value of largest size. A coupling is the size of eQVzz/h, for the isotope's tabulated quadrupole moment Q (Stone, IAEA, INDC(NDS)-0833, 2021). A site's number counts its element's sites in the structure's order. The gradients are calculated with harder PAW data than usual, which can change the gradients at elements other than Re by about a tenth.", "Spin–orbit coupling is left out, which can move the gradients at and beside Re. In our tests it moved some heavy elements' by next to nothing, and Bi's in Bi₂Se₃ by over half.", "The remaining notes are on the crystal's structure and ground state.", "The gap in r²SCAN is typically 20 to 30% too narrow, by our tests."], "values": {"sites": {"K1": {"Vzz_1e21_V_per_m2": 2.94, "asymmetry": 0.0, "isotope": "39K", "quadrupole_coupling_size_MHz": 4.29, "highest_NQR_line_MHz": 2.14}, "K2": {"Vzz_1e21_V_per_m2": 0.7, "asymmetry": 0.0, "isotope": "39K", "quadrupole_coupling_size_MHz": 1.03, "highest_NQR_line_MHz": 0.513}, "Re": {"Vzz_1e21_V_per_m2": 70.5, "asymmetry": 0.0, "Vzz_axis": "along c", "isotope": "187Re", "quadrupole_coupling_size_MHz": 3307, "highest_NQR_line_MHz": 992}, "O": {"Vzz_1e21_V_per_m2": 6.9, "asymmetry": 0.02, "isotope": "17O", "quadrupole_coupling_size_MHz": 4.27, "highest_NQR_line_MHz": 1.28}}}, "structure": {"cell": {"a": 6.23, "c": 7.609}, "sites": [["K", "2a", 0, 0, 0], ["K", "4d", 0, 0.5, 0.25], ["Re", "2b", 0, 0, 0.5], ["O", "8i", 0.2008, 0.2008, 0.445]], "relaxed_in": "r²SCAN", "starting_structure": "a calculated one, made by putting other elements into a structure from the Materials Project or the Crystallography Open Database and relaxing it with the learned potential PET-OMat"}, "ground_state": {"method": "r²SCAN", "program": "dft", "energy_above_hull_meV_per_atom": 8, "magnetic_order": "none"}, "notes_on_the_results": {"notes": ["By Löwdin's projections, Re's d orbitals hold 4.89 electrons, and dxy + dx²−y² − (dxz + dyz)/2 − dz² is −0.71, with z along the axis of Vzz. These counts move charge from anions to cations, so they compare only between sites with like neighbours, and to about 0.03 electron. A positive imbalance makes Vzz more positive, but uneven p orbitals, which aren't counted, often outweigh it."]}, "run_times": {"this_property": ["r²SCAN single point with electric field gradients (8 atoms, 7×7×7 k-mesh, 800 eV cutoff): 32 s on 4 vCPUs (Intel Xeon).", "r²SCAN single point (8 atoms, 7×7×7 k-mesh): 27 s on 4 vCPUs (Intel Xeon).", "Together these used 3.9 vCPU-minutes."]}}